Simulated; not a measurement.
{"layers_of": "SiH", "formula": "SiH", "series": "Only the coverage changes.", "face": "C54-TiSi₂(111)", "about": "Part of a network of reactions for the thermal atomic layer deposition of TiSi2 on itself. The slab was cut from the crystal at rev-vdW-DF2's lattice (a = 4.805, b = 8.267, c = 8.541 Å), and is 6.9 Å thick, with its lowest 42% of atoms held and Si outermost. In rev-vdW-DF2 it had the lowest surface energy of 26 endings of 9 low-index faces that aren't polar, each in its smallest cell, at chemical potentials midway between those of the film's equilibria with its two neighbouring solids. In rev-vdW-DF2's tests of this slab with Cl, CO and an adatom, a finer k-mesh than the energies' moved an energy of adsorption by up to 0.01 eV (1.1%), a wider cell (where the site was the same) by 0.006 eV (0.5%), and more held layers by 0.04 eV (3.5%), where the percentages are of those energies' mean size. The film is taken to be this form of the crystal, though it may grow in another, or be amorphous.", "method": "Plane-wave PAW DFT in our DFT code. rev-vdW-DF2 made the structures and vibrations, from starts that learned potentials proposed, and r²SCAN+rVV10, optB88-vdW and RPBE are single points on those structures. optB88-vdW is close kin to rev-vdW-DF2, so their agreement shows little. RPBE has no dispersion, so it binds large fragments too weakly, to the slab and to each other. A star marks what is adsorbed. Energies are electronic, with no zero-point energy unless they say so. PET-MAD ran with D3 dispersion. The slab is Ti24Si48, with its lowest 30 atoms held, in a cell of 1.36 nm² by 22.5 Å, with a dipole correction. Its k-mesh is 2×2 shifted for structures and 3×3 for energies, which are extrapolated from a Gaussian smearing of 0.2 eV. Each energy had a search for lower electronic states. rev-vdW-DF2's also tested for a magnet, and the other methods have spin only where it found one. Each layer is the lowest that was found with every copy whole and touching the slab, and with no atom of the slab over about 1.8 Å from its site. It has to repeat with the cell, so an order that doesn't fit is missed. Copies may not come within bonding distance, of about 1.25 single bonds, except by metal, Si or B atoms, or as bare P. Nothing here tests a layer against breaking up, or against a compound of the film.", "known_errors": ["Against 9 binding energies of H, O and small molecules on Ru, Rh and Ir, derived from measurements, the mean absolute error was 0.33 eV (29% of the mean size) in rev-vdW-DF2, 0.49 (43%) in r²SCAN+rVV10, 0.33 (29%) in optB88-vdW and 0.29 (25%) in RPBE. In rev-vdW-DF2, all of them were too strong. RPBE's error is mostly that of NH₃ and two alkanes, which it binds too weakly or not at all. In rev-vdW-DF2, 7 differences between them of over 0.2 eV (0.61 on average) were 25% off, and 100% had the right sign. So rev-vdW-DF2 missed our pass mark (0.2 eV and 25%, with differences under 50% off and 85% right in sign). Trends between faces are barely tested. No measured case had a halogen, a precursor or a large ligand, or was on Mo or a compound.", "Against the 7 densest layers seen in vacuum on Ru and Rh, the mean absolute error was 0.10 of a layer (17% of the mean size) in rev-vdW-DF2, 0.14 (23%) in r²SCAN+rVV10, 0.10 (17%) in optB88-vdW and 0.08 (14%) in RPBE. Ours end where one more molecule binds by under 30 kT, partly at assumed temperatures, and Cl's and Br's were 56% and 31% too dense in rev-vdW-DF2, though slow sticking may limit the measured ones. Against 2 measured falls of binding with coverage on Ru, the mean absolute error was 0.18 eV (41% of the mean size) in rev-vdW-DF2, 0.15 (34%) in r²SCAN+rVV10, 0.18 (40%) in optB88-vdW and 0.07 (16%) in RPBE. So rev-vdW-DF2 met our pass mark (20% in the layers, and 0.2 eV and 50% in the falls). No measured case was of a large ligand, or on Mo or a compound.", "For 42 random fragments and faces, a search twice as long from another seed differed by 0.010 eV a copy on average over 216 counts (4% of their mean change with coverage), and 0.24 at worst, where no atom of the slab had moved by over 0.8 Å. Where one had, it was 0.037 eV a copy on average over 69 counts (11% of their mean change with coverage), and 0.23 at worst.", "In 54 random cases with no spin in the narrower cells, VASP's r²SCAN+rVV10 gave the changes in a copy's mean energy with coverage within 0.011 eV of this program's on average (2.4% of their mean size), and 0.05 eV at worst."], "search": "At each count the learned potential PET-MAD began 80 to 112 relaxations, of ordered and random arrangements and of changes to the lowest. Another learned potential also ranked the lowest, with short anneals. DFT relaxed up to 5 of each count, and a lower one may exist.", "reaction": "SiH4(g) → SiH* + 1.5 H2(g)", "how_to_read": "A further copy's energy is the mean for those added since the row before. Structures have z from the clean slab's highest atom. Distances between copies leave out H. Only the last listed copy vibrates, with everything else still, and it needn't be a typical one.", "clean_face_in_rev-vdW-DF2": {"sides_Å": [[11.89, 0.0], [-3.26, 11.46]], "repeats_of_its_smallest_cell": 6, "work_function_eV": 4.68, "highest_atoms_Å": "Si 5.89 2.70 -2.36; Si -0.05 2.70 -2.36; Si 8.77 6.52 -2.36; Si 2.82 6.52 -2.36; Si 5.70 10.34 -2.36; Si -0.24 10.34 -2.36; Ti 1.99 1.18 -1.77; Ti 7.94 1.18 -1.77; Ti 4.87 5.00 -1.77; Ti -1.08 5.00 -1.77; Ti 1.80 8.82 -1.77; Ti 7.74 8.82 -1.77; Ti 4.92 0.45 -1.00; Ti 10.87 0.45 -1.00; Ti 7.80 4.27 -1.00; Ti 1.86 4.27 -1.00; Ti 4.73 8.09 -1.00; Ti -1.21 8.09 -1.00; Si 3.81 2.75 -0.64; Si 9.75 2.75 -0.64; Si 6.68 6.57 -0.64; Si 0.74 6.57 -0.64; Si 3.61 10.39 -0.64; Si -2.33 10.39 -0.64; Si 6.14 2.61 0.00; Si 0.20 2.61 0.00; Si 9.02 6.43 0.00; Si 3.07 6.43 0.00; Si 5.95 10.25 0.00; Si 0.01 10.25 0.00"}, "layers": [{"copies": 1, "per_nm²": 0.7, "each_further_copy_eV": {"rev-vdW-DF2": -0.17, "r²SCAN+rVV10": -0.06, "optB88-vdW": 0.01, "RPBE": 0.19, "range": "0.36 eV, 335% of their mean size (0.18 eV without RPBE)", "signs": "differ, but only by RPBE's"}, "in_rev-vdW-DF2": {"copies_by_their_bonds": {"Si to 3 Si and 2 Ti": 1}, "bonds_to_the_slab_Å": {"Si–Si": "2.37 to 2.63", "Si–Ti": "2.59 to 2.61"}, "mean_bader_charge_e": -0.25, "work_function_eV": 4.62, "largest_move_of_a_slab_atom_Å": 0.61, "the_last_copy's_wavenumbers_cm-1": "184 241 287 480 536 2108", "structure_Å": "Si 5.68 4.33 0.51; H 5.38 4.69 1.93"}}, {"copies": 3, "per_nm²": 2.2, "in_rev-vdW-DF2": {"copies_by_their_bonds": {"Si to 3 Si and 2 Ti": 1, "Si to 1 Si and 3 Ti": 1, "Si to 3 Si and 1 Ti": 1}, "bonds_to_the_slab_Å": {"Si–Si": "2.31 to 2.72", "Si–Ti": "2.58 to 2.82"}, "to_the_nearest_other_copy_Å": "4.16 to 4.27", "mean_bader_charge_e": -0.21, "work_function_eV": 4.59, "largest_move_of_a_slab_atom_Å": 1.48, "the_last_copy_is_bonded": "Si to 3 Si and 1 Ti", "the_last_copy's_wavenumbers_cm-1": "186 250 322 486 506 2038", "structure_Å": "Si 5.60 4.25 0.48; H 5.36 4.68 1.90; Si 6.76 9.58 0.38; H 7.33 9.27 1.74; Si 6.53 0.16 1.34; H 6.17 -0.23 2.75"}}, {"copies": 6, "per_nm²": 4.4, "in_rev-vdW-DF2": {"copies_by_their_bonds": {"Si to 2 Si and 1 Ti": 2, "Si to 3 Si and 2 Ti": 2, "Si to 2 Si and 2 Ti": 1, "Si to 4 Si and 2 Ti": 1}, "bonds_to_the_slab_Å": {"Si–Si": "2.31 to 2.89", "Si–Ti": "2.55 to 3.06"}, "to_the_nearest_other_copy_Å": "2.36 to 3.75", "contacts_of_bonding_length_between_copies": {"Si–Si": 2}, "mean_bader_charge_e": -0.19, "work_function_eV": 4.52, "largest_move_of_a_slab_atom_Å": 0.77, "the_last_copy_is_bonded": "Si to 3 Si and 2 Ti", "the_last_copy's_wavenumbers_cm-1": "166 253 300 461 490 2087", "structure_Å": "Si 0.42 0.12 1.32; H -0.04 -0.29 2.70; Si -0.01 4.41 0.56; H -0.23 4.83 1.98; Si 6.06 4.25 0.91; H 6.56 4.66 2.26; Si 2.71 0.55 0.75; H 3.44 1.23 1.88; Si 3.71 4.18 1.05; H 3.30 3.80 2.45; Si 8.92 1.35 0.53; H 8.81 1.36 2.03"}}, {"copies": 9, "per_nm²": 6.6, "in_rev-vdW-DF2": {"copies_by_their_bonds": {"Si to 2 Si and 1 Ti": 6, "Si to 4 Si and 2 Ti": 3}, "bonds_to_the_slab_Å": {"Si–Si": "2.33 to 2.90", "Si–Ti": "2.59 to 2.87"}, "to_the_nearest_other_copy_Å": "2.38 to 4.02", "contacts_of_bonding_length_between_copies": {"Si–Si": 3}, "mean_bader_charge_e": -0.16, "work_function_eV": 4.51, "largest_move_of_a_slab_atom_Å": 0.95, "the_last_copy_is_bonded": "Si to 2 Si and 1 Ti", "the_last_copy's_wavenumbers_cm-1": "259 272 297 494 540 2038", "structure_Å": "Si 2.76 8.38 0.49; H 2.66 8.73 1.96; Si -0.09 4.63 0.52; H -0.09 4.99 1.98; Si 8.89 0.72 0.50; H 8.83 1.09 1.96; Si 3.26 0.30 0.97; H 3.80 0.70 2.32; Si 9.06 7.88 1.02; H 9.58 8.23 2.39; Si 6.18 4.11 1.01; H 6.71 4.45 2.38; Si 3.81 4.03 1.20; H 3.32 3.69 2.59; Si 0.89 0.22 1.18; H 0.44 -0.14 2.58; Si 6.68 7.83 1.20; H 6.18 7.48 2.58"}}, {"copies": 12, "per_nm²": 8.8, "in_rev-vdW-DF2": {"copies_by_their_bonds": {"Si to 2 Si and 1 Ti": 4, "Si to 3 Si and 2 Ti": 3, "Si to 4 Si and 2 Ti": 2, "Si to 3 Si and 1 Ti": 2, "Si to 2 Si and 2 Ti": 1}, "bonds_to_the_slab_Å": {"Si–Si": "2.32 to 2.88", "Si–Ti": "2.58 to 3.08"}, "to_the_nearest_other_copy_Å": "2.41 to 2.94", "contacts_of_bonding_length_between_copies": {"Si–Si": 8}, "mean_bader_charge_e": -0.14, "work_function_eV": 4.54, "largest_move_of_a_slab_atom_Å": 1.24, "the_last_copy_is_bonded": "Si to 3 Si and 1 Ti", "the_last_copy's_wavenumbers_cm-1": "228 251 267 503 569 2035", "structure_Å": "Si 2.82 0.32 0.73; H 2.34 -0.15 2.09; Si -0.16 4.26 0.53; H -0.04 4.77 1.94; Si 7.72 5.91 1.37; H 8.11 5.68 2.81; Si 8.75 8.31 0.58; H 9.06 8.80 1.97; Si 5.82 7.44 1.36; H 5.23 7.53 2.75; Si 2.62 8.05 0.71; H 3.18 8.83 1.89; Si 4.66 1.86 1.36; H 5.04 1.60 2.80; Si 5.89 4.37 0.96; H 5.93 4.06 2.45; Si 0.32 7.63 1.28; H -0.17 7.28 2.67; Si 7.74 13.29 1.21; H 7.33 13.50 2.64; Si 5.40 11.62 0.59; H 5.04 11.84 2.03; Si 3.01 3.69 1.38; H 2.57 3.93 2.81"}}, {"copies": 15, "per_nm²": 11.0, "in_rev-vdW-DF2": {"copies_by_their_bonds": {"Si to 3 Si and 1 Ti": 3, "Si to 1 Si and 1 Ti": 3, "Si to 1 Si": 2, "Si to 2 Si and 1 Ti": 2, "Si to 3 Si and 2 Ti": 2, "Si to 4 Si and 2 Ti": 1, "Si to 2 Si": 1, "Si to 2 Si and 2 Ti": 1}, "bonds_to_the_slab_Å": {"Si–Si": "2.31 to 2.93", "Si–Ti": "2.52 to 3.16"}, "to_the_nearest_other_copy_Å": "2.30 to 2.99", "contacts_of_bonding_length_between_copies": {"Si–Si": 14}, "mean_bader_charge_e": -0.09, "work_function_eV": 4.55, "largest_move_of_a_slab_atom_Å": 1.27, "the_last_copy_is_bonded": "Si to 3 Si and 2 Ti", "the_last_copy's_wavenumbers_cm-1": "194 247 291 516 644 2050", "structure_Å": "Si 5.72 7.35 1.30; H 5.27 7.66 2.71; Si -0.94 5.15 2.21; H -1.28 5.75 3.54; Si -0.16 7.80 1.32; H -0.80 8.05 2.66; Si 4.65 1.83 1.28; H 4.96 1.56 2.73; Si 11.54 1.23 1.91; H 12.33 0.72 3.09; Si 6.53 11.09 1.71; H 6.86 10.38 3.00; Si 2.72 8.18 0.57; H 2.99 8.64 1.98; Si 1.21 5.75 1.43; H 2.15 6.00 2.58; Si 4.26 11.58 1.46; H 3.41 11.24 2.66; Si 2.97 3.56 1.33; H 2.66 3.68 2.80; Si -0.46 11.82 0.60; H -0.94 11.27 1.92; Si 7.66 5.93 1.30; H 7.99 5.70 2.75; Si 5.90 4.21 0.97; H 6.00 4.05 2.47; Si 10.09 3.02 1.90; H 8.85 2.85 2.73; Si 8.74 8.25 0.53; H 8.94 8.85 1.90"}}, {"copies": 18, "per_nm²": 13.2, "in_rev-vdW-DF2": {"copies_by_their_bonds": {"Si to 1 Si and 1 Ti": 5, "Si to 2 Si and 1 Ti": 4, "Si to 1 Si": 4, "Si to 3 Si and 2 Ti": 3, "Si to 3 Si and 1 Ti": 2}, "bonds_to_the_slab_Å": {"Si–Si": "2.31 to 2.87", "Si–Ti": "2.51 to 3.17"}, "to_the_nearest_other_copy_Å": "2.31 to 2.72", "contacts_of_bonding_length_between_copies": {"Si–Si": 21, "H–Si": 1}, "mean_bader_charge_e": -0.1, "work_function_eV": 4.41, "largest_move_of_a_slab_atom_Å": 1.39, "the_last_copy_is_bonded": "Si to 1 Si", "the_last_copy's_wavenumbers_cm-1": "272 291 354 491 580 2105", "structure_Å": "Si 8.55 10.72 1.57; H 7.61 10.44 2.72; Si 10.91 1.69 1.29; H 11.04 1.40 2.77; Si 5.48 11.68 0.58; H 5.22 11.47 2.04; Si 5.73 7.68 1.35; H 5.14 8.00 2.70; Si 8.67 8.21 0.35; H 9.06 9.08 1.66; Si 9.17 3.32 1.53; H 8.68 2.41 2.63; Si 2.75 8.30 0.52; H 3.03 8.93 1.87; Si 1.85 0.45 2.27; H 1.61 0.97 3.66; Si 5.62 1.18 2.04; H 6.51 0.81 3.20; Si 7.67 6.25 1.34; H 8.21 6.11 2.75; Si 0.69 10.97 1.97; H 1.13 10.13 3.15; Si 0.78 3.86 1.59; H 1.39 3.50 2.91; Si -1.18 4.94 2.19; H -1.21 5.48 3.59; Si -0.25 7.58 1.30; H -0.88 7.94 2.63; Si 6.59 4.04 1.54; H 7.07 3.63 2.91; Si 1.67 6.13 1.33; H 2.10 6.07 2.79; Si 3.98 2.85 2.01; H 3.08 2.43 3.13; Si 4.63 5.05 2.26; H 4.75 5.59 3.66"}}], "denser_layers": "With 19 copies PET-MAD's relaxations left no such layer: a copy broke up (27 starts); a copy rose out of contact with the slab (4 starts); one of the slab's atoms left its site (1 start). DFT didn't try that count. So the last row is where the search ended, and a real layer may saturate before or after it.", "unevenness": "In rev-vdW-DF2 these counts lie above patches of a thinner and a denser layer: 3 (0.20 eV a cell), 6 (0.25 eV a cell). Either the copies gather into islands, or the denser layer rebuilds the face, or the cell or the search missed a lower arrangement.", "doubts": ["Some of these results are doubtful; see the notes after them."], "notes_on_the_results": {"doubts": ["With 3, 9, 12, 15, 18 in the cell, atoms of the slab move by up to 1.5 Å, which the listed structures don't show. So those energies include a lifting of atoms or a rebuilding of the face, which wasn't searched for itself. They can lie several eV a cell above the lowest, so no further copy's energy is listed between such a row and the next."]}, "run_times": ["a search for a fragment's layers with the learned potential PET-MAD (120 atoms): 2,688 s on 16 vCPUs (AMD EPYC).", "anneals by molecular dynamics, and relaxations with a learned potential, and not DFT, 7 runs (74 to 108 atoms): 62 to 125 s each on one shared H100.", "relaxations with a learned potential, and not DFT, 7 runs (74 to 108 atoms): 1 to 3 s each on one shared H100.", "rev-vdW-DF2 relaxation of a slab in our DFT code, 31 runs (72 to 108 atoms): 25 to 362 s each on 16 vCPUs (AMD EPYC, Intel Xeon).", "rev-vdW-DF2 single point on a slab in our DFT code, with a search for lower electronic states, 9 runs (72 to 108 atoms): 15 to 323 s each on 16 vCPUs (AMD EPYC, Intel Xeon).", "r²SCAN+rVV10 single point on a slab in our DFT code, with a search for lower electronic states, 8 runs (72 to 108 atoms): 68 to 163 s each on 16 vCPUs (AMD EPYC).", "optB88-vdW single point on a slab in our DFT code, with a search for lower electronic states, 8 runs (72 to 108 atoms): 23 to 53 s each on 16 vCPUs (AMD EPYC).", "RPBE single point on a slab in our DFT code, with a search for lower electronic states, 8 runs (72 to 108 atoms): 31 to 45 s each on 16 vCPUs (AMD EPYC).", "rev-vdW-DF2 force constants of an adsorbate by finite differences in our DFT code, 7 runs (74 to 108 atoms): 153 to 176 s each on 16 vCPUs (AMD EPYC)."]}